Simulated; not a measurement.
{"formula": "Ba6SeS3Br2", "space_group": "C2/m", "property": "optical response and colour of a metal", "method": {"name": "r²SCAN+rVV10", "program": "dft", "known_error": "In our tests on 21 metals, its reflectance near 633 nm missed the measured one by 4 percentage points in the median, but by 19 to 28 in copper, TiN and AuAl₂, and in an earlier test by 38 in VN."}, "notes": ["The spectrum is that of independent particles, without local fields or spin–orbit coupling. The free electrons' damping isn't calculated, but taken as 0.1 eV. The transitions between bands are smeared by 0.1 eV, and their lifetimes, which would smooth peaks and dips, are left out.", "A reflectance is a flat surface's at normal incidence, and the colour is that of its mirror reflection in daylight. They and ε are means over polarisations. The film is free-standing and has that mean ε, and the sunlight is AM1.5G. The sphere is far smaller than the wavelength, and a value for a range is a mean over photon energy. The dip is the lowest clear local minimum from 390 to 750 nm, and its place is only rough.", "The lowest plasmon is taken as the first energy at which ε₁ rises through zero with an ε₂ under 2, or under 5 if that zero is sharp. The strongest peak of energy loss can lie far higher."], "structure": {"cell": {"a": 7.881, "b": 13.648, "c": 7.972, "beta": 109.18}, "sites": [["Ba", "4i", 0.2347, 0, 0.7305], ["Ba", "8j", 0.2475, 0.3376, 0.7297], ["Se", "2a", 0, 0, 0], ["S", "2d", 0, 0.5, 0.5], ["S", "4h", 0, 0.1683, 0.5], ["Br", "4g", 0, 0.3334, 0]], "relaxed_in": "r²SCAN+rVV10", "starting_structure": "a calculated one from the Alexandria database"}, "values": {"unscreened_plasma_energy_of_free_electrons_eV": 3.29, "least_unscreened_plasma_energy_over_polarisations_eV": 3.2, "polarisation_of_plasmon_and_onset": "none, as they are those of the mean ε", "lowest_plasmon_eV": 1.66, "interband_onset_eV": null, "width_of_clear_window_above_plasmon_eV": 2.18, "reflectance_percent": {"450 nm": 8, "550 nm": 4, "633 nm": 1, "650 nm": 1}, "permittivity_at_633_nm": {"ε1": 1.3, "ε2": 0.32}, "dip_in_reflectance": {"wavelength_nm": 650, "reflectance_percent": 1}, "interband_ε2": {"0.5 eV": 0.7, "0.75 eV": 0.63, "1 eV": 0.62, "1.25 eV": 0.47, "1.5 eV": 0.29, "2 eV": 0.17, "3 eV": 0.15, "5 eV": 2.8}, "colour_CIELAB": {"L*": 23, "a*": -4, "b*": -19, "C*": 20}, "sunlight_absorbed_by_an_opaque_piece_percent": 62, "daylight_through_a_10_nm_film_percent": 97, "width_of_hyperbolic_range_eV": 0.0, "absorption_of_a_small_sphere_in_water_um2_per_um3": {"400 to 700 nm": 1.9, "700 to 1350 nm": 34}, "mean_interband_ε2_from_800_to_2500_nm": 0.54}, "ground_state": {"method": "r²SCAN+rVV10", "program": "dft", "energy_above_hull_meV_per_atom": 0, "magnetic_order": "none"}, "notes_on_the_results": {"notes": ["The free electrons' plasma energy is 3.29 eV (3.3 along b, 3.3 at 3° from a and 3.2 nearly perpendicular to the ab plane). With the transitions between bands, the lowest plasmon lies at 1.66 eV, where the mean ε₁ rises through zero and ε₂, with the free electrons' part, is 0.46.", "Up to 8 eV, the mean ε₂ of the transitions between bands has a local peak of 5.9 at 7.1 eV. It is already over 1 at 0.3 eV, the lowest energy that is looked at, so no onset is given. But it falls under 1 higher up. Counting only energies below 5 eV, it stays there longest from 0.39 eV, and that stretch ends at 3.84 eV. It stays under 1 from the plasmon up to 3.84 eV, which is a clear window of 2.18 eV.", "Between 0.5 and 5 eV, a small sphere of it in water absorbs with its most prominent peak at 1.24 eV, where its cross-section for each volume is 125 μm² per μm³ and ε is −3.5 + 0.93i for the polarisation that absorbs most. The sphere's plasmon needs ε₁ near −3.5 and a small ε₂.", "From 7.88 eV to 8 eV, the highest that is looked at, ε₁ is negative for one polarisation and positive for another. But to count as hyperbolic it has to be larger in size than ε₂ in both, and no such range is 0.05 eV wide. Within that stretch it comes nearest at 7.97 eV, where ε is −0.24 + 4.7i along b and 0.25 + 5.1i at 9° from c."]}, "run_times": {"this_property": ["r²SCAN+rVV10 single point with independent-particle optics (12 atoms, 180 k-points, 194 bands, k·p interpolation between the k-points): 40 s on 16 vCPUs (AMD EPYC)."]}}